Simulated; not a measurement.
{"subject": "A step of wet etching: the Si–F bond of Si(SiH₃)₃–F, attacked in water by water, helped by H₃PO₄, with 3 further water molecules", "context": "The cluster is a free molecule that stands for one site of silicon after a halogen's etch, with no lattice to hold it. The etchant is met in hot phosphoric acid. Clusters and etchants are crossed systematically, so this needn't be a workable etch, and one step's rate isn't a film's etch rate.", "cluster_smiles": "[SiH3][Si:1]([SiH3])([SiH3])[F:2]", "etchant_smiles": "[OH2:3].OP(O)(O)=O", "numbered_atoms": "1 is the centre, 2 leaves it, and 3 or an atom like it attacks. Protons on N, O, S and halogens are free to move, so the names are of the starting forms.", "total_charge": 0, "method": {"search": "A learned potential (OrbMol-v2), with a correction for the solvent that we fitted to DFT, searched at random for the complexes, intermediates and saddles, with protons passing directly or by way of the other molecules. It kept only paths on which the named etchant breaks the named bond, though a water may bind the centre too, and which leave the cluster's other bonds whole. So an attack by another of the molecules, on another bond or on a capping group may be faster. Most of that search ran on a quicker network that we taught to copy the potential, which then refined the lowest. All structures are closed shells, so no path by way of radicals, or of the solid's own electrons and holes, was searched.", "structures_and_vibrations": "B3LYP-D4 in PySCF, in a C-PCM continuum of water with SMD's radii (but at least 2 Å for metals), then converged the lowest candidates, followed each saddle downhill to both its ends by relaxations in short steps, and gave the vibrations, by differences of its forces. Its basis is def2-SVP on H to F, and def2-TZVP on heavier atoms without the main groups' f functions, with diffuse functions on N, chalcogens and halogens. Every structure, vibration and energy here is from DFT or beyond. ", "energies": "Final energies are single points by PySCF, in the def2-TZVPD basis with density fitting, in SMD's continuum of water at 25 °C, with SMD18's radii for Br and I and at least 2 Å for each metal. Elements past Kr have def2's scalar-relativistic core potentials, and there is no other relativity, no spin–orbit coupling and no counterpoise correction. The second continuum is C-PCM, with 1.2 times the van der Waals radii (1.32 Å for H, and at least 2.4 Å for metals) and no surface tensions. The values in a vacuum are on the same structures. There most ions with two or more negative charges don't bind their last electrons, which only the basis holds in. CCSD(T) is a composite estimate of its basis limit in a vacuum, with ωB97M-V's solvation energy added: Hartree–Fock in quadruple zeta, MP2's correlation extrapolated from triple and quadruple zeta (both by PySCF), and Psi4's DLPNO-CCSD(T) less its local MP2 in triple zeta, with its normal cut-offs, but for a tight one on pairs and looser ones on triples. The bases are jun-cc-pV(n+d)Z for H, B to F and Al to Cl, cc-pwCVnZ for the d block, and aug-cc-pwCVnZ less its highest diffuse shell for the heavier p block, with core potentials from Cu on. The d block's outer cores and the heavier p block's d shells are correlated, and other cores are frozen. On 14 small reactions of ours, the local approximation was 0.014 eV (0.6% of their mean size) from canonical CCSD(T) on average, and at most 0.04 eV (3%), and bound every complex a little too weakly.", "charges_and_bond_orders": "Charges, Wiberg's bond orders (both in intrinsic atomic orbitals) and frontier levels are ωB97M-V's in SMD. Atoms are numbered by their lines in that point's own structure, and angles are in degrees.", "free_energies": "A free energy adds to each method's energy the zero-point and thermal terms of a rigid rotor and harmonic oscillator, with Grimme's free-rotor entropy for soft modes, at 1 mol/L. Each state is the lowest arrangement that was found for it, with no symmetry number or entropy of conformers, so values are for one bond. Changes of conformer and of hydrogen bonds, the moves of protons away from an intermediate's centre or within the reactants' and products' complexes, and a metal's uptake of water are all taken to be fast.", "barriers_and_rates": "The barrier is the largest rise in free energy along the path, from the separate reactants, their complex, or any intermediate that is reached before that rise's top. B3LYP-D4, with estimated thermal terms, judges which minima off the path are so reached. But where such a minimum seemed deep enough to raise the barrier, and its way in lay within about 30 kJ/mol of that top, ωB97M-V at 25 °C settles it for all methods. Every method's barrier is along the path that is lowest by ωB97M-V, which needn't be its own lowest. Rates are Eyring's, with no tunnelling or recrossing. The continuum is that of pure water at 25 °C at every temperature, which is a rough stand-in for a hot or concentrated bath, and its own entropy is counted in the energy. Bringing molecules together costs a gas's entropy here, so a barrier from the separate reactants probably grows too fast with temperature, by roughly 15 kJ/mol in 100 K, and these rates give no reliable activation energy."}, "known_errors": "These calculations missed their check against measurements, in every method. On 31 measured rates of molecules in water, ωB97M-V's barriers are 13 kJ/mol (17%) off on average, which is over a hundredfold in rate. It orders 49 of 53 clearly different pairs of molecules' rates rightly, but its differences are about as far off as the measured ones are large. Against 19 etch rates of Si, Ge and their compounds, each taken as one site's barrier, it's 27 kJ/mol (30%) off, and orders only 16 of 21 clear pairs rightly, so it doesn't predict selectivities. Its 22 activation energies are 30 kJ/mol (51%) too low on average. No molecule tested an oxidation, fluoride's attack on Si, or any bond of Si or Ge but Si–O, and nothing tested HfO₂, ZrO₂, a low-k film or any III–V compound but AlN. Water's own path also runs in such a bath, so a barrier above water's doesn't mean that this etchant slows the step. In our own tests, three new searches in place of the one, with an earlier and less thorough way of following them up, moved 102 barriers by 4 kJ/mol (6%) on average, 13 of them by over 10, and by at most 26. Converging and vibrating the structures again in a triple-zeta basis on every atom moved 21 smaller cases' barriers by 1.2 kJ/mol (1.4%) on average, and by at most 4. The forces leave out the grid's response. Adding it, on a finer grid, moved 34 structures' free energies by 0.3 kJ/mol on average (0.4% of a typical barrier), and by at most 3.", "separate_reactants": {"about": "The zero of every level is the cluster alone at 1 mol/L, and the etchant together with its waters at 1 mol/L, each in the continuum.", "cluster": {"centre": "Si2", "centre's_charge": 0.55, "centre's_neighbours": [{"atoms": "Si2–F1", "group": "F, which leaves", "length_ang": 1.655, "bond_order": 0.59, "charge": -0.59, "hydrogen_bonds_accepted": 0}, {"atoms": "Si2–Si3", "group": "SiH₃", "length_ang": 2.353, "bond_order": 0.97, "charge": 0.38, "angle_from_the_leaving_atom": 108}, {"atoms": "Si2–Si4", "group": "SiH₃", "length_ang": 2.353, "bond_order": 0.97, "charge": 0.38, "angle_from_the_leaving_atom": 108}, {"atoms": "Si2–Si5", "group": "SiH₃", "length_ang": 2.353, "bond_order": 0.97, "charge": 0.38, "angle_from_the_leaving_atom": 108}], "highest_filled_eV": -9.659, "lowest_empty_eV": 0.557}, "etchant_with_its_waters": {"molecules": "H₃PO₄ + 4 H₂O", "highest_filled_eV": -11.133}}, "mechanism": "direct: no adduct of the new group was found to lie on the path", "lowest_path_found": [{"point": "the reactants' complex", "molecules": "Si₄H₉F + H₃PO₄ + 4 H₂O", "free_energy_at_25_C_kJ_per_mol": {"ωB97M-V": 16.8, "PBE0-D3(BJ)": 23.1, "r²SCAN-D4": 25.0, "LC-ωPBE-D3(BJ)": 16.7, "ωB97M-V in C-PCM": 19.4}, "energy_without_thermal_terms_by_ωB97M-V_kJ_per_mol": -40.7, "centre": "Si2", "centre's_charge": 0.55, "centre's_neighbours": [{"atoms": "Si2–F5", "group": "F, which leaves", "length_ang": 1.678, "bond_order": 0.54, "charge": -0.62, "hydrogen_bonds_accepted": 0}, {"atoms": "Si2–Si1", "group": "SiH₃", "length_ang": 2.347, "bond_order": 0.97, "charge": 0.39, "angle_from_the_leaving_atom": 104}, {"atoms": "Si2–Si3", "group": "SiH₃", "length_ang": 2.347, "bond_order": 0.97, "charge": 0.39, "angle_from_the_leaving_atom": 104}, {"atoms": "Si2–Si4", "group": "SiH₃", "length_ang": 2.347, "bond_order": 0.97, "charge": 0.4, "angle_from_the_leaving_atom": 105}], "imaginary_modes_counted_as_real_per_cm": ["26i"]}, {"point": "saddle 1", "what": "Between the two ends of its descents, Si2–O6 forms, Si2–F5 breaks, H24 moves from O6 to O11, H30 moves from O12 to F5, H33 moves from O10 to O14 and H34 moves from O14 to O12.", "unstable_mode_per_cm": "580i", "that_mode_mostly_changes": ["O11–H24", "O6–H24"], "free_energy_at_25_C_kJ_per_mol": {"ωB97M-V": 73.5, "PBE0-D3(BJ)": 73.9, "r²SCAN-D4": 68.8, "LC-ωPBE-D3(BJ)": 66.6, "ωB97M-V in C-PCM": 83.2}, "energy_without_thermal_terms_by_ωB97M-V_kJ_per_mol": 17.2, "centre": "Si2", "centre's_charge": 0.47, "centre's_neighbours": [{"atoms": "Si2–F5", "group": "F, which leaves", "length_ang": 2.137, "bond_order": 0.21, "charge": -0.62, "hydrogen_bonds_accepted": 1}, {"atoms": "Si2–Si1", "group": "SiH₃", "length_ang": 2.343, "bond_order": 0.97, "charge": 0.4, "angle_from_the_leaving_atom": 82}, {"atoms": "Si2–Si3", "group": "SiH₃", "length_ang": 2.346, "bond_order": 0.97, "charge": 0.4, "angle_from_the_leaving_atom": 83}, {"atoms": "Si2–Si4", "group": "SiH₃", "length_ang": 2.343, "bond_order": 0.97, "charge": 0.4, "angle_from_the_leaving_atom": 83}, {"atoms": "Si2–O6", "group": "OH₂", "length_ang": 1.847, "bond_order": 0.49, "charge": -0.77, "hydrogen_bonds_accepted": 0, "angle_from_the_leaving_atom": 176}], "other_changing_bonds": [{"atoms": "F5–H30", "length_ang": 1.332, "bond_order": 0.26}, {"atoms": "O6–H24", "length_ang": 1.188, "bond_order": 0.43}, {"atoms": "O11–H24", "length_ang": 1.222, "bond_order": 0.4}, {"atoms": "O12–H30", "length_ang": 1.073, "bond_order": 0.57}, {"atoms": "O12–H34", "length_ang": 1.043, "bond_order": 0.62}, {"atoms": "O14–H34", "length_ang": 1.499, "bond_order": 0.21}], "other_imaginary_modes_counted_as_real_per_cm": ["15i"]}, {"point": "the products' complex", "molecules": "Si₄H₁₀O + H₃PO₄ + HF + 3 H₂O", "free_energy_at_25_C_kJ_per_mol": {"ωB97M-V": 29.2, "PBE0-D3(BJ)": 17.8, "r²SCAN-D4": 19.9, "LC-ωPBE-D3(BJ)": 21.3, "ωB97M-V in C-PCM": 31.5}, "energy_without_thermal_terms_by_ωB97M-V_kJ_per_mol": -16.6, "centre": "Si2", "centre's_charge": 0.48, "centre's_neighbours": [{"atoms": "Si2–F5", "group": "FH, which leaves", "length_ang": 4.905, "bond_order": 0, "charge": -0.55, "hydrogen_bonds_accepted": 2}, {"atoms": "Si2–Si1", "group": "SiH₃", "length_ang": 2.356, "bond_order": 0.95, "charge": 0.36}, {"atoms": "Si2–Si3", "group": "SiH₃", "length_ang": 2.353, "bond_order": 0.96, "charge": 0.38}, {"atoms": "Si2–Si4", "group": "SiH₃", "length_ang": 2.348, "bond_order": 0.98, "charge": 0.39}, {"atoms": "Si2–O14", "group": "OH", "length_ang": 1.685, "bond_order": 0.72, "charge": -0.86, "hydrogen_bonds_accepted": 1}], "imaginary_modes_counted_as_real_per_cm": ["22i"]}], "barrier": {"at_25_C_kJ_per_mol": {"ωB97M-V": 73.5, "PBE0-D3(BJ)": 73.9, "r²SCAN-D4": 68.8, "LC-ωPBE-D3(BJ)": 66.6, "ωB97M-V in C-PCM": 83.2}, "range_over_the_methods_kJ_per_mol": 16.6, "that_range_as_percent_of_ωB97M-V's_barrier": 23, "by_ωB97M-V_it_runs": "from the separate reactants to saddle 1", "its_parts_by_ωB97M-V_kJ_per_mol": {"energy_in_a_vacuum": 11.8, "the_continuum": 5.4, "zero_point_energy": -3.1, "thermal_enthalpy": -3.2, "minus_T_times_entropy": 62.7}, "the_same_rise_by_the_structures'_B3LYP-D4_kJ_per_mol": 77.7}, "rates": [{"celsius": 25, "barrier_by_ωB97M-V_kJ_per_mol": 73.5, "log10_of_the_rate_per_second_with_1_mol_per_L_of_etchant": {"ωB97M-V": -0.1, "PBE0-D3(BJ)": -0.2, "r²SCAN-D4": 0.7, "LC-ωPBE-D3(BJ)": 1.1, "ωB97M-V in C-PCM": -1.8}, "log10_of_the_dilute_rate_constant_from_the_separate_reactants_by_ωB97M-V_L_per_mol_s": -0.1}, {"celsius": 80, "barrier_by_ωB97M-V_kJ_per_mol": 85.2, "log10_of_the_rate_per_second_with_1_mol_per_L_of_etchant": {"ωB97M-V": 0.3, "PBE0-D3(BJ)": 0.2, "r²SCAN-D4": 1.0, "LC-ωPBE-D3(BJ)": 1.3, "ωB97M-V in C-PCM": -1.2}}, {"celsius": 160, "barrier_by_ωB97M-V_kJ_per_mol": 102.3, "log10_of_the_rate_per_second_with_1_mol_per_L_of_etchant": {"ωB97M-V": 0.6, "PBE0-D3(BJ)": 0.6, "r²SCAN-D4": 1.2, "LC-ωPBE-D3(BJ)": 1.5, "ωB97M-V in C-PCM": -0.5}}], "net_reaction": {"about": "That bond's reaction with the neutral reagent, between separate molecules in the continuum with no explicit water, each at 1 mol/L but for water, which is pure. Against eight measured equilibria, ωB97M-V's net reactions are 28 kJ/mol (109%) too favourable for the four in which HF replaces a borate's OH, and 6 (47%) off on average for the rest. Against the NBS tables (Wagman et al., J. Phys. Chem. Ref. Data 11, Suppl. 2, 1982), ωB97M-V in SMD hydrates a lone HF 14 kJ/mol (43%) too weakly, and a water 4 kJ/mol (16%) too strongly, which by itself makes the side with HF too high.", "smiles": "F[Si]([SiH3])([SiH3])[SiH3] + O >> F + O[Si]([SiH3])([SiH3])[SiH3]", "free_energy_at_25_C_kJ_per_mol": {"ωB97M-V": 31.5, "PBE0-D3(BJ)": 28.7, "r²SCAN-D4": 32.1, "LC-ωPBE-D3(BJ)": 29.7, "CCSD(T)": 30.8, "ωB97M-V in C-PCM": 28.6}, "energy_without_thermal_terms_by_ωB97M-V_kJ_per_mol": 39.8}, "other_saddles_or_held_points": {"about": "These are the structures' own B3LYP-D4 energies, with no thermal terms, above the reactants' complex. None is on the paths above.", "list": [{"between": ["the products' complex", "an adduct"], "is_a_saddle": true, "energy_kJ_per_mol": 59.5, "changing_bonds_ang": ["Si–F 2.32", "F–H 1.21", "O–H 1.15", "O–H 1.03", "O–H 1.54"]}]}, "starts_in_the_search": 8969, "series": ["Si–F, with H or SiH₃ on the centre, in which what changes is the number of SiH₃ groups on the centre", "Si(SiH₃)₃–F with each etchant"], "structures_ang": {"the separate cluster": ["F -0.665 1.652 -1.387", "Si -0.177 0.442 -0.370", "Si -0.262 -1.583 -1.567", "Si 2.020 0.928 0.317", "Si -1.659 0.408 1.457", "H 0.639 -1.534 -2.748", "H 0.185 -2.668 -0.656", "H -1.647 -1.870 -2.024", "H 2.937 0.975 -0.852", "H 2.462 -0.149 1.241", "H 2.073 2.232 1.028", "H -1.228 -0.676 2.378", "H -1.630 1.705 2.182", "H -3.047 0.138 1.001"], "the reactants' complex": ["Si 3.054 -0.287 -1.046", "Si 3.069 -1.647 0.867", "Si 2.221 -0.577 2.776", "Si 2.235 -3.813 0.520", "F 4.698 -1.871 1.201", "O 0.089 2.861 0.168", "O -0.917 0.634 0.937", "P -0.667 -0.642 0.060", "O -1.920 -1.552 0.357", "O -0.694 -0.198 -1.444", "O 0.575 -1.394 0.359", "O -1.980 3.758 -1.422", "O -4.196 -0.244 -0.080", "O -2.771 1.167 -2.059", "H 2.410 -0.970 -2.198", "H 4.448 0.056 -1.448", "H 2.337 0.989 -0.791", "H 1.740 0.790 2.451", "H 3.291 -0.440 3.806", "H 1.104 -1.342 3.387", "H 1.176 -4.152 1.505", "H 3.328 -4.817 0.676", "H 1.682 -3.969 -0.850", "H -0.588 3.241 -0.442", "H -0.474 1.506 0.627", "H -4.528 0.225 0.703", "H -2.806 -1.101 0.221", "H -1.510 0.364 -1.724", "H -2.603 4.321 -0.934", "H -1.750 4.268 -2.215", "H -4.941 -0.787 -0.387", "H 0.874 2.701 -0.380", "H -2.587 2.102 -1.813", "H -3.398 0.823 -1.386"], "saddle 1": ["Si -0.429 -0.727 1.865", "Si 0.952 1.025 1.150", "Si 1.680 2.403 2.903", "Si 0.987 2.098 -0.933", "F -0.855 2.139 1.397", "O 2.455 -0.033 0.968", "O 1.906 -2.386 -2.883", "P 1.160 -2.029 -1.512", "O 0.314 -3.318 -1.174", "O 0.299 -0.815 -1.633", "O 2.316 -1.923 -0.520", "O -2.759 1.700 -0.006", "O -2.260 -3.023 -0.881", "O -2.258 -0.291 -1.505", "H 0.211 -2.059 1.709", "H -0.696 -0.529 3.316", "H -1.737 -0.752 1.171", "H 3.114 2.176 3.240", "H 1.524 3.840 2.547", "H 0.885 2.153 4.136", "H -0.288 2.022 -1.683", "H 2.099 1.620 -1.796", "H 1.240 3.548 -0.677", "H 2.397 -0.957 0.225", "H 3.304 0.418 0.827", "H 1.305 -2.563 -3.627", "H -0.685 -3.183 -1.045", "H -2.573 -0.134 -2.409", "H -2.919 2.478 -0.568", "H -1.909 1.907 0.616", "H -2.436 -2.068 -1.042", "H -2.526 -3.178 0.038", "H -1.269 -0.453 -1.582", "H -2.547 0.896 -0.635"], "the products' complex": ["Si -1.477 -2.102 -0.358", "Si 0.508 -1.805 0.876", "Si 1.927 -3.641 0.481", "Si 0.007 -1.643 3.165", "F 0.206 0.991 -3.143", "O 2.307 -0.325 -1.966", "O -2.139 2.828 0.627", "P -0.858 2.394 -0.145", "O 0.162 1.871 0.920", "O -1.122 1.362 -1.209", "O -0.343 3.752 -0.715", "O 1.336 3.488 -2.658", "O -3.211 1.033 2.130", "O 1.289 -0.372 0.457", "H -1.942 -3.502 -0.161", "H -1.238 -1.885 -1.809", "H -2.562 -1.191 0.092", "H 2.218 -3.790 -0.969", "H 1.260 -4.881 0.960", "H 3.215 -3.479 1.207", "H -0.750 -2.852 3.582", "H 1.247 -1.546 3.981", "H -0.829 -0.442 3.435", "H 3.109 0.215 -2.039", "H 1.628 0.150 -2.491", "H -2.558 2.114 1.227", "H 1.051 2.637 -3.050", "H -0.388 1.146 -2.289", "H 0.331 3.685 -1.483", "H 1.218 4.148 -3.360", "H -2.593 0.774 2.834", "H -3.341 0.223 1.610", "H 1.713 -0.333 -0.455", "H 0.621 0.978 0.719"]}, "run_times": ["search by a learned potential (OrbMol-v2) plus a model of solvation (34 atoms): 948 s on 32 vCPUs (AMD EPYC).", "convergence of saddles, with the descents to their ends, by B3LYP-D4 in C-PCM water, in PySCF, 3 runs (34 atoms): 943 to 1,560 s each on 16 vCPUs (AMD EPYC).", "relaxation of the lowest candidates by B3LYP-D4 in C-PCM water, in PySCF, 2 runs (34 atoms): 721 to 746 s each on 16 vCPUs (AMD EPYC).", "vibrations by B3LYP-D4 in C-PCM water, in PySCF, 3 runs (34 atoms): 1,105 to 1,294 s each on 32 vCPUs (AMD EPYC).", "search by a learned potential (OrbMol-v2) plus a model of solvation, 3 runs (14 to 20 atoms): 19 to 636 s each on 16 vCPUs (AMD EPYC, Intel Xeon).", "relaxation of the lowest candidates by B3LYP-D4 in C-PCM water, in PySCF, 4 runs (2 to 15 atoms): 12 to 36 s each on 4 vCPUs (AMD EPYC).", "vibrations by B3LYP-D4 in C-PCM water, in PySCF, 3 runs (14 to 20 atoms): 125 to 343 s each on 16 vCPUs (AMD EPYC).", "relaxation of the lowest candidates by B3LYP-D4 in C-PCM water, in PySCF (20 atoms): 182 s on 8 vCPUs (AMD EPYC).", "search by a learned potential (OrbMol-v2) plus a model of solvation, 2 runs (2 to 3 atoms): 10 to 11 s each on 4 vCPUs (AMD EPYC).", "vibrations by B3LYP-D4 in C-PCM water, in PySCF, 2 runs (2 to 3 atoms): 7 s each on 4 vCPUs (AMD EPYC).", "def2-TZVPD single points in PySCF, in four functionals in SMD water, and in ωB97M-V also in C-PCM and a vacuum, 3 runs (34 atoms): 1,032 to 1,144 s each on 8 vCPUs (AMD EPYC, Intel Xeon).", "def2-TZVPD single points in PySCF, in four functionals in SMD water, and in ωB97M-V also in C-PCM and a vacuum, 5 runs (2 to 20 atoms): 11 to 464 s each on 4 vCPUs (AMD EPYC, Intel Xeon)."]}